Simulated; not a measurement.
{"formula": "LiAlSi", "space_group": "F-43m", "property": "surface energy and band edges", "of": {"face": "(1 1 1)", "terminations": ["Al, with Si at 0.85 Å beneath it as cut", "Li, with Si at 0.85 Å beneath it as cut"]}, "method": {"name": "r²SCAN on a slab", "program": "dft"}, "notes": ["The slab's two sides differ, so its energy and stress are their means, and any pair of numbers is in the order of the terminations.", "The slab is bare and stoichiometric. A learned potential (PET-OMat) chose its cut."], "caution": "Some of these results are doubtful; see the notes after them.", "values": {"mean_surface_energy_J_per_m2": null, "ionisation_energy_eV": null, "electron_affinity_eV": null}, "structure": {"cell": {"a": 5.918}, "sites": [["Li", "4a", 0, 0, 0], ["Al", "4b", 0.5, 0.5, 0.5], ["Si", "4c", 0.25, 0.25, 0.25]], "relaxed_in": "r²SCAN", "starting_structure": "a measured one from the Crystallography Open Database", "slab": {"atoms": 21, "thickness_A": 23.9, "surface_cell": {"a": 4.18, "b": 4.18, "gamma": 120.0}}}, "ground_state": {"method": "r²SCAN", "program": "dft", "energy_above_hull_meV_per_atom": 0, "magnetic_order": "none"}, "notes_on_the_results": {"notes": ["As cut, the slab seems to have an electric field inside, from a polar cut or from charge that passes between its sides, and it wasn't relaxed. Another termination of this face needn't have one. Such a field tilts a slab's levels, and makes its energy depend on its thickness. So its figures are unreliable, and none is given as a value.", "The cut breaks 6.6 Al–Si (2.56 Å) and 6.6 Li–Si (2.56 Å) bonds per nm², besides 19.8 Li–Al (2.96 Å) contacts, for the two new faces together.", "The remaining notes are on the crystal's structure and ground state.", "In r²SCAN, a gap as narrow as this crystal's is often half the real one, or less."], "on_the_method": {"known_error": "None applies, since it gives no value."}}, "run_times": {"this_property": ["The learned potential PET-OMat, first guess at the structure, which DFT may not use (3 atoms): 11 s on 4 vCPUs (AMD EPYC).", "The learned potential PET-OMat, screening and relaxations of candidate slabs, 5 runs (at most 128 atoms): from 41 s to 96 s (both of those: 1 face) on 16 vCPUs, summing to 5.6 min.", "r²SCAN single point, 11 runs: from 6 s (3 atoms, 490 k-points) to 60 s (6 atoms, 2,002 k-points) on 4 vCPUs (AMD EPYC), summing to 3.7 min.", "r²SCAN single point, 30 runs: from 10 s (54 atoms, 6 k-points, cell with vacuum) to 2.3 min (72 atoms, 56 k-points, cell with vacuum) on 16 vCPUs (AMD EPYC), summing to 21 min.", "r²SCAN single point, 4 runs: from 9 s (3 atoms, 3,211 k-points) to 33 s (3 atoms, 3,744 k-points) on 4 vCPUs, summing to 1.7 min.", "r²SCAN relaxation in a fixed cell, 18 runs (cell with vacuum): from 10 s (21 atoms, 24 k-points, 5 steps) to 2.0 min (72 atoms, 25 k-points, 6 steps) on 16 vCPUs (AMD EPYC), summing to 12 min.", "r²SCAN single point with band energies, 5 runs (cell with vacuum): from 24 s (42 atoms, 25 k-points, bands at 28 k-points) to 65 s (42 atoms, 91 k-points, bands at 26 k-points) on 16 vCPUs (AMD EPYC), summing to 3.9 min.", "r²SCAN single point with band energies (3 atoms, 7×7×7 k-mesh, bands at 1 k-point): 3 s on 4 vCPUs (AMD EPYC).", "HSE06 single point with band energies (3 atoms, 7×7×7 k-mesh, bands at 2 k-points): 4 s on 16 vCPUs (AMD EPYC).", "HSE06 single point, 7 runs (cell with vacuum): from 21 s (21 atoms, 20 k-points) to 1.7 min (54 atoms, 9 k-points) on 16 vCPUs (AMD EPYC), summing to 6.2 min.", "Together these used 13 vCPU-hours.", "These runs were for 9 cuts of its faces together."]}}